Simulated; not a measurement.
{"film": "amorphous In–Ga–Zn oxide (In:Ga:Zn = 4:2:3)", "defect": "one added H", "series": "Added H atoms in amorphous In–Ga–Zn oxide (In:Ga:Zn = 4:2:3), from site to site", "method": "Plane-wave PAW DFT in our DFT code, at the one k-point (¼, ¼, ¼) and at the film's own fixed lattice. r²SCAN found the structures, with the middle of a smooth cutoff at 330 eV in the searches and then at 540 eV. HSE06, DD-PBE0 and HISS are single points at those structures, at 510 eV. DD-PBE0 has 1/ε∞ = 0.267 of exact exchange, by the film's calculated ε∞, and HISS is a double range-separated hybrid. An even number of electrons was relaxed without spin, and then tested for a lower magnetic state in r²SCAN, but in the hybrids only at saddles with a narrow gap. \"HSE06, relaxed\" is no single point, but has each structure converged again in HSE06. At each charge DFT relaxed starting structures about the site, and for a full shell that stayed there a learned potential proposed more. The lowest form at the site was taken, which needn't be the lowest in the cell. Where hops were searched, it then settled, step by step, into any lower minimum that it reaches with its electrons kept, either over less than 0.2 eV or, if that minimum is no hop away, by a way no higher than its lowest hop. Values are for the settled form unless they say otherwise. H was searched throughout one sphere, of radius 3.5 Å about an O, so its forms lie at different places. At +1 it's a hydroxyl. At −1 it was searched as H⁻ on metal, and separately as a hydroxyl beside two electrons that metals trap within 4.2 Å of the H, and a level takes the lower of those in each method unless it says otherwise. That second search mostly began by drawing two metals together as the O between them made way. It had no learned potential, hops or settling, so how fast its form arises is unknown, and charge 0 wasn't started from it. A formation energy has the Fermi level at the conduction edge, counts O from ½O₂ and H from ½H₂ at rest, and has Kumagai and Oba's correction for a charge's images. A level (q/q′) is the Fermi level at which those charges tie. Levels are counted from the same method's conduction edge in the perfect cell, with its atoms at rest, so a negative one is in the gap and a positive one in the band. That edge is at Γ, from a 2×2×2 mesh. Electrons that spread over more than a quarter of the atoms are the band's, and give no value. Atoms' shares and charges, lengths and harmonic wavenumbers are r²SCAN's. A free energy adds the ideal gas and three modes for each atom that comes or goes, and no other change in the film's vibrations or edges. To see whether the glass itself had relaxed, each full shell's form was undone, with any missing O put back in the best of up to 25 holes. A form one hop away wasn't, and may include such a gain. It's the end of one of the lowest few hops, and others may end lower. In, Ga and Zn count as bonded to O within 2.65, 2.35 and 2.5 Å, and to H within 2.45, 2.2 and 2.25. A bond to O is broken or made if it passes that by 0.15 Å on both sides. Coordinates are in Å from the O, the vacant site, the H or the middle of two H.", "film's_making": "The film is modelled by 6 cubic, periodic and stoichiometric cells of 168 atoms, with no surface and no hydrogen of their own. A learned potential cooled each from a melt, at 10 K/ps from 1,900 to 700 K, at no pressure. 2 more of this film's cells were dropped for beginning to crystallise. r²SCAN relaxed the cells to zero pressure, though a cube keeps a shear stress of about 1 GPa, and aged them: it put a vacancy (neutral, and +2) or a proton at each O, or a hydride beside each metal atom, relaxed, undid that and relaxed again, and kept any form that was over 0.04 eV lower with no O–O or metal–metal bond. A wider search can still find lower ones. A sputtered or ALD film isn't made so, and its structure may differ.", "known_errors": "At 34 sites r²SCAN's search was repeated with twice the effort and another seed. Of their 60 forms, 49 kept their energy within 0.05 eV. Seven came out lower, by up to 0.4 eV (about 30% of r²SCAN's gap), and four higher, by up to 0.75. Forms in five compositions were relaxed again in cells eight times as large, in r²SCAN at the lower cutoff and with no new search. Some bare vacancies then gave their electrons to the band, and fell by 0.4 to 1.5 eV (30% of r²SCAN's gap or more), so the small cell can hold forms that a film wouldn't. They were all three neutral ones whose filled level lay within 0.3 eV of the conduction edge, three of 13 from there to 0.7, and seven of nine at +1 within 0.6, but none of 13 deeper forms. With electrons kept at the defect, 39 levels moved by 0.05 eV (root mean square; 4% of that gap), and 81 formation energies by 0.06, but 20 others, in which more than five atoms move over 0.5 Å, by 0.18 (15%). At the same structures, 16 r²SCAN levels differed in VASP by 0.04 eV, and 40 formation energies by 0.07 (root mean squares; 3 and 5% of the gap). From each method's conduction edge, 29 levels lay on average 0.57 eV higher in r²SCAN than in the RPA with G₀W₀'s edge, and 0.40 higher in HSE06 (19 and 14% of G₀W₀'s gap). DD-PBE0's and HISS's differed from the RPA's by 2 and 5% of it (root mean squares), though their gaps are 17% wider. Those tests were made before the hydroxyl was searched at −1. With about twice the starts its energy stayed within 0.05 eV at 17 of 24 sites, fell at six, by up to 0.3 eV (about 25% of r²SCAN's gap), and rose at one, by 0.4. A site then also starts from the whole cell's other minima, which lowered about one in eight, by a median of 0.3 eV and up to 1.2. Others may be missed by as much. In cells eight times as large, 20 forms with two electrons trapped beside one H were relaxed again too. Five of the nine whose filled level lay over r²SCAN's conduction edge or within 0.3 eV of it gave them to the band, but none of 11 deeper ones. With their electrons kept, their levels moved by 0.05 eV (root mean square; 3% of r²SCAN's gap). With the hydroxyl, 13 r²SCAN levels differed in VASP by 0.02 eV (2% of the gap), and 11 lay on average 0.57 eV over the RPA's, HSE06's 0.36 over, DD-PBE0's 0.04 under and HISS's 0.06 over (19, 12, 1 and 2% of G₀W₀'s gap). The correction for images puts its whole charge at the H, which by a model of two point charges lowers its level by about 0.02 eV.", "lab_check": "We found no measured thermodynamic level or formation energy of this defect in an amorphous film, so those and their trends with composition are unchecked. r²SCAN and HSE06 make H a shallow donor in crystalline ZnO, In₂O₃ and β-Ga₂O₃, as H or muonium is observed to be, while DD-PBE0 and HISS put its (+1/−1) level 0.3 eV under β-Ga₂O₃'s conduction edge. In dense amorphous InGaZnO₄ each method makes the lowest H⁺ stabler than the lowest H⁻ up to the conduction edge, in all eight cells, and in HSE06 no neutral atom was stable at any of 58 sites, as measured carriers and muons imply. A hydroxyl beside two trapped electrons, which was searched after that check, is stabler than the cell's lowest H⁺ at the edge in one of them in DD-PBE0 and HISS, and in none in r²SCAN or HSE06. With no bar set, H⁻'s filled level there (at the 50 or so sites where it stood out from the valence band) was on average 27% shallower in HSE06 than a measured state that grows with H but may be OH's, and 3 to 6% deeper in HISS and DD-PBE0. Five of hydrogen's harmonic wavenumbers in crystalline ZnO and In₂O₃ were 5.3% from measured ones in r²SCAN (root mean square, with the stretches' anharmonicity taken out), which just misses our bar of 5%. HSE06's gap of amorphous InGaZnO₄ is 21% under measured ones, and DD-PBE0's and HISS's are 8 to 9% over.", "cell": {"atoms": "In32 Ga16 Zn24 O96", "side_Å": 12.91, "film's_density_g/cm³": 6.04}, "site": "cell 5, site 95, an O that was chosen at random, apart from its cell's others", "cell's_gap_eV": {"r²SCAN": 1.12, "HSE06": 2.2, "DD-PBE0": 3.06, "HISS": 3.15, "HSE06, relaxed": 2.27}, "calculated_static_permittivity_in_the_correction": 13.1, "charges": [{"charge": "+1", "starting_structures": "56, of which 6 went to another place or bonding", "hydrogen_is": "a hydroxyl", "hydrogen": [{"nearest_O_Å": 1.008, "next_O_Å": 1.6, "between_those_O_Å": 2.6, "nearest_O's_metals": "Ga at 2.11 Å (6 O), In at 2.18 Å (6 O), In at 2.51 Å (6 O)", "Bader_charge_e": 0.62}], "from_the_chosen_site_Å": 3.48, "film's_change": {"furthest_move": "Ga by 0.34 Å", "bonds_made": "1 Ga–O"}, "atoms_within_3.5_Å_xyz": "H 0.00 0.00 0.00; O -0.45 0.57 0.70; O 0.67 -0.63 -1.32; Ga -1.67 -0.88 1.64; In 1.30 1.54 1.56; O 2.46 -0.13 0.76; In -0.74 2.24 -1.15; O -1.91 -1.81 -0.03; Ga 2.47 -0.57 -1.05; In -0.35 -2.45 -1.27; O -0.13 -1.90 2.25; Zn -2.81 -0.50 -1.27; O 0.63 3.13 0.12; Zn 0.09 -0.21 -3.25; O -1.53 -1.21 -2.64; O -2.57 1.40 -1.53; O -3.24 0.29 1.05; O 0.24 1.75 -3.01", "H's_wavenumbers_cm⁻¹": [2868, 1233, 1038], "formation_energy_eV": {"r²SCAN": -1.27, "HSE06": -1.11, "DD-PBE0": -0.75, "HISS": -0.76, "HSE06, relaxed": -1.08}, "of_which_the_images'_correction_in_r²SCAN_eV": 0.1, "to_add_for_a_free_energy_eV": {"for its H, against 0.05 bar of H₂": {"100 °C": 0.44, "250 °C": 0.56}}}, {"charge": "0", "searched_without": "any start from the hydroxyl beside trapped electrons, which with one electron may be a form too, and the lowest", "starting_structures": "2, of which 2 gave electrons to the conduction band", "no_form": "r²SCAN found none here, and the hybrids weren't tried."}, {"charge": "−1", "searched_as": "H⁻ on metal", "starting_structures": "45, of which 5 went to another place or bonding and 16 gave electrons to the conduction band", "hydrogen_is": "H on metal", "hydrogen": [{"nearest_O_Å": 2.48, "its_metals": "In at 1.83 Å (5 O), In at 2.14 Å (5 O)", "Bader_charge_e": -0.46}], "from_the_chosen_site_Å": 3.4, "film's_change": {"furthest_move": "In by 0.55 Å", "move_over_0.5_Å": "1 In", "bonds_broken": "2 In–O", "bonds_made": "1 In–O and 1 Ga–O"}, "atoms_within_3.5_Å_xyz": "H 0.00 0.00 0.00; In -0.20 1.77 0.41; In 0.27 -1.96 -0.83; Zn 0.13 -1.14 2.19; O -1.69 -1.33 -1.24; O 0.45 0.80 2.32; O 1.46 -1.88 0.84; Ga -2.51 -0.39 0.05; O 1.84 -0.68 -1.73; O -2.27 1.38 -0.23; O -1.86 -1.08 1.63; O 0.58 2.24 -1.50; Zn 3.03 -0.89 0.00; O 3.19 1.05 0.41; In 2.57 1.52 -1.73", "H's_wavenumbers_cm⁻¹": [1517, 824, 706], "highest_filled_Kohn–Sham_level_with_over_8%_on_H,_where_near_or_over_the_valence_edge_eV": {"r²SCAN": -0.78, "HSE06": -1.59, "DD-PBE0": -2.41, "HISS": -2.34, "HSE06, relaxed": -1.63}, "formation_energy_eV": {"r²SCAN": 1.78, "HSE06": 1.65, "DD-PBE0": 1.28, "HISS": 1.36, "HSE06, relaxed": 1.63}, "of_which_the_images'_correction_in_r²SCAN_eV": 0.1, "a_lower_form_one_hop_away": {"hop": "H moves among the metals", "barrier_in_r²SCAN_eV": 0.54, "formation_energy_eV": {"r²SCAN": 1.54, "HSE06": 1.4, "DD-PBE0": 1.02, "HISS": 0.95, "HSE06, relaxed": 1.37}}, "to_add_for_a_free_energy_eV": {"for its H, against 0.05 bar of H₂": {"100 °C": 0.3, "250 °C": 0.43}}}, {"charge": "−1", "searched_as": "a hydroxyl beside two trapped electrons", "starting_structures": "98, of which 54 gave electrons to the conduction band, 22 went to another place or bonding and 2 trapped their charge elsewhere in the film. The structure given was relaxed from a minimum of another search in this cell", "hydrogen_is": "a hydroxyl", "hydrogen": [{"nearest_O_Å": 0.991, "next_O_Å": 1.75, "between_those_O_Å": 2.63, "nearest_O's_metals": "In at 2.24 Å (6 O), In at 2.27 Å (6 O), Zn at 2.31 Å (5 O), In at 2.54 Å (6 O)", "Bader_charge_e": 0.59}], "trapped_electrons": {"of_the_highest_filled_level": "In with 4 O has 21% (and gains 0.70 e), Zn with 3 O has 16% (and gains 0.37 e)", "closest_of_those_metals": "In–Zn at 2.62 Å, against 3.28 in the perfect film"}, "from_the_chosen_site_Å": 3.19, "film's_change": {"furthest_move": "O by 1.89 Å", "move_over_0.5_Å": "2 O", "bonds_broken": "1 In–O and 1 Zn–O", "bonds_made": "2 In–O and 2 Ga–O"}, "atoms_within_3.5_Å_xyz": "H 0.00 0.00 0.00; O 0.68 -0.71 -0.13; O -0.36 1.71 -0.06; In 1.77 1.58 -0.22; In 0.34 -1.06 -2.35; In -0.48 -2.49 0.59; O -2.27 -1.32 0.28; O 1.23 0.90 -2.26; Zn 2.10 -0.90 1.67; In -1.23 1.90 1.80; In -1.04 1.87 -2.16; O 0.51 -1.96 2.31; O -1.59 -0.17 -2.69; O 2.29 1.06 1.94; O -0.88 -2.68 -1.60; O -0.52 0.65 3.31", "H's_wavenumbers_cm⁻¹": [3207, 1053, 980], "trapped_electrons'_Kohn–Sham_level_eV": {"r²SCAN": -0.07, "HSE06": -0.62, "DD-PBE0": -1.39, "HISS": -1.1, "HSE06, relaxed": -0.99}, "formation_energy_eV": {"r²SCAN": 1.22, "HSE06": 1.07, "DD-PBE0": 0.72, "HISS": 0.99, "HSE06, relaxed": 0.99}, "of_which_the_images'_correction_in_r²SCAN_eV": 0.1, "to_add_for_a_free_energy_eV": {"for its H, against 0.05 bar of H₂": {"100 °C": 0.44}}, "relaxed_at_+1,_in_r²SCAN_at_the_lower_cutoff": {"over_the_form_given_at_+1_eV": 0.41, "film's_furthest_atom_from_its_first_place_Å": 0.26}}], "level_(+1/−1)_from_the_conduction_edge_eV": {"r²SCAN": 1.24, "HSE06": 1.09, "DD-PBE0": 0.74, "HISS": 0.87, "HSE06, relaxed": 1.04}, "that_level_with_each_form_at_−1_eV": {"searched as H⁻ on metal": {"r²SCAN": 1.53, "HSE06": 1.38, "DD-PBE0": 1.02, "HISS": 1.06, "HSE06, relaxed": 1.35}, "searched as a hydroxyl beside two trapped electrons": {"r²SCAN": 1.24, "HSE06": 1.09, "DD-PBE0": 0.74, "HISS": 0.87, "HSE06, relaxed": 1.04}}, "that_level_with_the_lower_forms_one_hop_away_eV": {"r²SCAN": 1.24, "HSE06": 1.09, "DD-PBE0": 0.74, "HISS": 0.85, "HSE06, relaxed": 1.04}, "stable_charge_at_the_conduction_edge,_before_any_hop": {"r²SCAN": "+1", "HSE06": "+1", "DD-PBE0": "+1", "HISS": "+1", "HSE06, relaxed": "+1"}, "those_methods_agree_on_it": true, "notes": ["In the second form at −1, in r²SCAN, the highest filled level lies over the conduction edge or within 0.3 eV of it, so in a larger cell the band may take its electrons."], "note_on_the_runs": "A run of rough relaxations has up to four, with the time of all and the steps of the longest.", "run_times": ["rough r²SCAN relaxations of a search, in our DFT code, 32 runs (168 to 169 atoms): 48 to 628 s each on 8 vCPUs (AMD EPYC).", "relaxations with a learned potential, and not DFT, 2 runs (169 atoms): 6 to 8 s each on one shared H100.", "r²SCAN relaxation and single point, in our DFT code, 4 runs (168 to 169 atoms): 189 to 264 s each on 8 vCPUs (AMD EPYC).", "single points in HSE06, DD-PBE0, HISS, with the search for lower states, in our DFT code, 3 runs (168 to 169 atoms): 48 to 76 s each on one H200.", "HSE06 relaxation and single point, in our DFT code, 3 runs (168 to 169 atoms): 22 to 23 s each on one H200.", "r²SCAN force constants by finite differences, in our DFT code, 3 runs (169 atoms): 298 to 474 s each on 8 vCPUs (AMD EPYC).", "the molecule H₂ in each method, in our DFT code (2 atoms): 179 s on 8 vCPUs (AMD EPYC).", "rough r²SCAN relaxations of a search, in our DFT code, 27 runs (168 to 169 atoms): 175 to 3,182 s each on 4 vCPUs (AMD EPYC, Intel Xeon).", "single points in HSE06, DD-PBE0, HISS, with the search for lower states, in our DFT code (169 atoms): 41 s on one H100.", "HSE06 relaxation and single point, in our DFT code (169 atoms): 30 s on one H100.", "single points in r²SCAN, HSE06, DD-PBE0, HISS, with the search for lower states, in our DFT code (168 atoms): 124 s on one H200.", "single points in HSE06, with the search for lower states, in our DFT code (168 atoms): 43 s on one H200."]}